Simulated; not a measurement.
{"formula": "NbPdGa", "space_group": "P6_3/mmc", "property": "electric field gradients and quadrupole couplings", "method": {"name": "r²SCAN", "program": "our DFT code", "known_error": "In our tests on 74 crystals, 83 quadrupole couplings of various elements lay typically 10% from the measured ones, and within 25% four times in five, though small ones can be far off."}, "notes": ["The gradients are for atoms at rest. Vzz is the tensor's principal value of largest size. A coupling is the size of eQVzz/h, for the isotope's tabulated quadrupole moment Q (Stone, IAEA, INDC(NDS)-0833, 2021).", "The gradient at Pd is what is left of large parts that cancel. In our repeats of gradients over 0.3 × 10²¹ V/m² that passed our other checks, our DFT code's and VASP's sizes differed by over a quarter at 3 of 36 sites of Pd and 12 of 55 of Pt."], "caution": "Some of these results are doubtful; see the notes after them.", "structure": {"cell": {"a": 4.44, "c": 5.502}, "sites": [["Nb", "2a", 0, 0, 0], ["Pd", "2c", "1/3", "2/3", 0.25], ["Ga", "2d", "1/3", "2/3", 0.75]], "relaxed_in": "r²SCAN", "starting_structure": "a calculated one from the Alexandria database"}, "values": {"sites": {"Nb": {"Vzz_1e21_V_per_m2": -9.83, "asymmetry": 0.0, "isotope": "93Nb", "quadrupole_coupling_size_MHz": 76.0, "highest_NQR_line_MHz": 12.7}, "Pd": {"Vzz_1e21_V_per_m2": 1.85, "asymmetry": 0.0, "isotope": "105Pd", "quadrupole_coupling_size_MHz": 29.5, "highest_NQR_line_MHz": 8.86}, "Ga": {"Vzz_1e21_V_per_m2": 5.73, "asymmetry": 0.0, "Vzz_axis": "along c (towards a neighbouring Pd)", "isotope": "69Ga", "quadrupole_coupling_size_MHz": 23.7, "highest_NQR_line_MHz": 11.9}}}, "ground_state": {"method": "r²SCAN", "program": "our DFT code", "energy_above_hull_meV_per_atom": 72, "magnetic_order": "none"}, "notes_on_the_results": {"notes": ["By Löwdin's projections, Ga's p orbital along the axis of Vzz holds 0.77 electrons, and the two across it 0.86 each on average. These counts move charge from anions to cations, so they compare only between sites with like neighbours, and to about 0.03 electron. In our tests an imbalance of under 0.2 electron followed the gradient poorly.", "At Nb and Pd, a coarser mesh of k-points may change the gradient by up to a quarter, or by 0.04 × 10²¹ V/m² where it is small."]}, "run_times": {"this_property": ["Our DFT code, r²SCAN single point with electric field gradients (6 atoms, 5,415 k-points): 10 s on 16 vCPUs (AMD EPYC).", "Our DFT code, r²SCAN single point with electric field gradients (6 atoms, 2,352 k-points): 46 s on 4 vCPUs (Intel Xeon).", "Our DFT code, r²SCAN single point (6 atoms, 1,089 k-points): 12 s on 4 vCPUs (AMD EPYC).", "Together these used 6.5 vCPU-minutes."]}}